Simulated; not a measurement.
{"formula": "LiAmO2", "space_group": "Pnma", "property": "magnetic ground state among collinear orders", "method": {"name": "r²SCAN", "program": "dft", "known_error": "On compounds of Ce, Yb and the actinides in our tests, it told rightly whether a magnet has a net moment or is an antiferromagnet in 29 of 41, and gave moments to 30 of 43 that have no magnetic order."}, "notes": ["The moments are spins alone, and a site's is that within a sphere whose radius is about 0.4 of its atom's shortest bond.", "A label such as O1 counts that element's sites, in the structure's order.", "The values with spin–orbit coupling rest on a further run, with no atom moved and the spins started along c. All the others leave it out.", "The polarisation is averaged over about 0.1 eV.", "Nearly all the compounds of Am from which the hull is built are copies of like elements' compounds, so a missing competing phase is likelier than usual.", "A partly filled 5f shell has several states in r²SCAN, and a calculation can end in one that is up to 0.1 eV per atom above the lowest, with another gap and another ranking of the magnetic orders. In our tests against measurement, r²SCAN bound trivalent americium too weakly, by about 0.8 eV for each Am atom, and tetravalent by 0.4. So it can make americium divalent where it really isn't.", "The moments on americium are the spins alone, without the orbital moment. In trivalent americium, the usual kind, the orbital moment cancels the spin, so americium may really have no moment.", "r²SCAN can give a metal moments that are too large, or that the real one lacks, and can choose the wrong order."], "caution": "Some of these results are doubtful; see the notes after them.", "values": {"magnetic_order": "ferromagnetic", "kind_of_order_is_decided_in_this_method": true, "net_moment_μB_per_formula_unit": 6.0, "magnetisation_T": 1.29, "site_moments_μB": {"Am": 5.37, "O1": -0.05, "O2": -0.06}, "spin_polarisation_at_fermi_level_percent": 100, "whole_band_gap_of_the_insulating_spin_eV": 4.83, "with_spin_orbit": {"sizes_of_spin_moments_μB": {"Am": 5.19}, "net_spin_moment_μB_per_formula_unit": 5.84}, "without_it_on_the_same_k_points": {"sizes_of_spin_moments_μB": {"Am": 5.37}, "net_spin_moment_μB_per_formula_unit": 6.0}, "list_of_orders": [{"order": "parallel spins", "energy_meV_per_magnetic_atom": 0}, {"order": "spins opposed in none of the Am–Am pairs at 3.51 Å, none at 3.71 Å, half at 4.09 Å and all at 5.38 Å", "energy_meV_per_magnetic_atom": 14.7}, {"order": "spins opposed in half of the Am–Am pairs at 3.51 Å, 1/4 at 3.71 Å, 1/4 at 4.09 Å and none at 5.38 Å", "energy_meV_per_magnetic_atom": 15.2}, {"order": "spins opposed in none of the Am–Am pairs at 3.51 Å, all at 3.71 Å, none at 4.09 Å and none at 5.38 Å", "energy_meV_per_magnetic_atom": 18.4}, {"order": "spins opposed in all of the Am–Am pairs at 3.51 Å, half at 3.71 Å, half at 4.09 Å and none at 5.38 Å", "energy_meV_per_magnetic_atom": 26}]}, "structure": {"cell": {"a": 11.488, "b": 3.506, "c": 5.383}, "sites": [["Li", "4c", 0.064, 0.25, 0.0972], ["Am", "4c", 0.3599, 0.25, 0.0513], ["O", "4c", 0.03, 0.25, 0.7513], ["O", "4c", 0.1972, 0.25, 0.3049]], "relaxed_in": "r²SCAN", "starting_structure": "a guess, made by putting other elements into another crystal's structure, with its cell estimated from like compounds, by learned potentials and a fit to DFT's volumes"}, "ground_state": {"method": "r²SCAN", "program": "dft", "energy_above_hull_meV_per_atom": 43}, "notes_on_the_results": {"notes": ["By their coarse meshes of k-points, the list's energies can be several meV off.", "Another structure of this formula, one built by analogy with a form of LiNdO₂, in space group P2_1/c, lies 17 meV per atom below the crystal.", "This is the lowest state found from 13 collinear starts. The list's distances and energies, per Am, are from rougher runs with fewer k-points, on the structure relaxed from parallel spins. With the two compared states relaxed and with the full k-points, the best other state lies 14.2 meV per Am higher. The list leaves out further states, from +26 up.", "It is a half-metal, with its gap in the minority spin. r²SCAN puts the filled 5f levels of americium too high and the empty ones too low, which can close a gap, and then makes its magnetic order and spin polarisation unreliable. Such salts are usually insulators, so the real crystal may well have a gap.", "Spin–orbit coupling takes the ground state's density of states at the Fermi level from 0.27 to 0.54 per eV per atom. So large a change may come from a sharp peak, and is then unreliable."]}}